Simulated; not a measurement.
{"formula": "Ti2V2Ni", "space_group": "I4/mmm", "property": "orbital make-up of the electronic states", "method": {"name": "r²SCAN, with Löwdin's projections of the states", "program": "our DFT code", "known_error": "In our tests on 61 crystals, our DFT code and VASP agreed within 0.05 eV on a centre and 1 point on a share nine times in ten, but another choice of orbitals often changes a share by 10 to 60% of itself, and typically moves a centre by 0.1 eV, or by 0.3 for an early metal's d and 0.7 for a metal's p."}, "notes": ["Our DFT code projects the states on free atoms' orbitals, made orthogonal by Löwdin's method, and our own script averages over energy, so counts and shares are approximate.", "A shell's centre is the mean energy of the middle 80% of its filled states, over all its element's atoms, and its marks are the means around their 10% and 90% points. Its count includes its share of the bonds, so a formally empty shell has one too.", "Energies are from the Fermi level, and states are counted down to −12 eV, or −17 for Ti 3d and V 3d. A shell may have gaps between its marks, so its centre is a mean and needn't be a level. Weight in a distant band can pull a mark far out, and the centre too.", "Densities of states are of both spins, and are converged to about 5%, except beside narrow peaks and in dips. Those at the Fermi level are averaged over about 0.1 eV, so beside a steep edge they take in its tail.", "The rest of the states lies in shells that aren't named, such as most elements' outer s, or in no orbital, as between the atoms. Most metals' empty p shells aren't projected on, so their neighbours' counts and shares take in part of that weight."], "caution": "The crystal's structure or ground state is in some doubt; see the notes after the results.", "values": {"filled_shells": {"Ti 3d": {"electrons_per_atom": 3.0, "centre_eV": -1.78, "lower_mark_eV": -3.6, "upper_mark_eV": -0.3}, "V 3d": {"electrons_per_atom": 4.0, "centre_eV": -1.44, "lower_mark_eV": -2.9, "upper_mark_eV": -0.4}, "Ni 3d": {"electrons_per_atom": 8.8, "centre_eV": -2.53, "lower_mark_eV": -3.4, "upper_mark_eV": -1.3}}, "states_at_the_fermi_level_per_eV_per_atom": 1.06, "mean_states_per_eV_per_atom_in_ranges_from_the_fermi_level": {"−1.5 to 0 eV": 1.28, "−0.3 to 0 eV": 0.94, "0 to 0.3 eV": 1.1, "0 to 1.5 eV": 1.13}, "shares_at_the_fermi_level_percent": {"V 3d": 45, "Ti 3d": 36, "Ni 3d": 8, "the rest": 12}, "states_at_the_fermi_level_per_eV_per_atom_of_its_element": {"Ti 3d": 0.95, "V 3d": 1.19, "Ni 3d": 0.4}}, "structure": {"cell": {"a": 3.049, "c": 15.095}, "sites": [["Ti", "4e", 0, 0, 0.4016], ["V", "4e", 0, 0, 0.2044], ["Ni", "2a", 0, 0, 0]], "relaxed_in": "r²SCAN", "starting_structure": "a calculated one from the Alexandria database"}, "ground_state": {"method": "r²SCAN", "program": "our DFT code", "energy_above_hull_meV_per_atom": 0, "magnetic_order": "antiferromagnetic", "kind_of_order_is_decided_in_this_method": false}, "notes_on_the_results": {"notes": ["Within 1.5 eV of the Fermi level the density of states, per eV and atom and averaged over about 0.1 eV, is highest (1.60) at −1.25 eV. It stays above half of that from −1.83 to +0.93 eV, which reaches beyond those 1.5 eV. Within 1.5 eV of the Fermi level it is lowest (0.66) at +1.05 eV.", "The remaining notes are on the crystal's structure and ground state.", "The magnetic order is undecided, since the lowest states are too close to rank with confidence. DFT often gives a metal weak moments that the real one lacks, so this one's may not be real.", "In its magnetic order, a distortion strains the crystal by up to 1.0%, which is averaged out in the structure that is given."]}, "run_times": {"this_property": ["Our DFT code, r²SCAN single point with density of states (10 atoms, 648 k-points, 3,840-point k-mesh for the density of states, spin-polarised): 64 s on 16 vCPUs (AMD EPYC)."]}}